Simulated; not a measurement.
{"formula": "Cs3Sr2PaS6", "space_group": "C2/m", "property": "lattice thermal conductivity", "of": {"temperature_K": 600}, "method": {"name": "the phonons' Boltzmann equation with three-phonon, four-phonon and isotope scattering, and wave-like tunnelling between branches, on forces from r²SCAN+rVV10", "program": "The DFT code, phono3py 4.13 and FourPhonon 1.3, with our own scripts for the force constants", "known_error": "In our tests near 300 K, some in PBEsol, crystals that were too anharmonic for this method or had imaginary modes came out at 0.3 to 4 times the measured value."}, "notes": ["The crystal is taken as perfectly ordered, and any mixing of its elements on one kind of site, as in a solid solution, would usually lower the conductivity, and greatly if their masses differ widely.", "An element's sites are numbered in the order in which the structure lists them.", "Pa is taken as one isotope, and the defects that radioactive decay leaves in a real crystal, which lower its conductivity, are left out.", "Wavevectors q are in the reciprocal axes of the conventional cell. After ≡ comes the shortest equivalent one.", "The vibrations are calculated without spin–orbit coupling, which can shift them with such heavy atoms.", "The remaining notes are on the crystal's structure and ground state.", "Few compounds of Pa have been made, so a missing competing phase is likelier than usual.", "The gap in r²SCAN+rVV10 is typically 20 to 30% too narrow, by our tests.", "With spin–orbit coupling a gap in r²SCAN+rVV10 is usually too narrow, so it needn't be nearer the real one than the gap without."], "caution": "Some of these results are doubtful; see the notes after them.", "values": {"conductivity_W_per_m_K": null}, "structure": {"cell": {"a": 7.394, "b": 12.775, "c": 8.352, "beta": 107}, "sites": [["Cs", "2a", 0, 0, 0], ["Cs", "4g", 0, 0.3244, 0], ["Sr", "4h", 0, 0.1658, 0.5], ["Pa", "2d", 0, 0.5, 0.5], ["S", "4i", 0.2648, 0, 0.6915], ["S", "8j", 0.2124, 0.3498, 0.6869]], "relaxed_in": "r²SCAN+rVV10", "starting_structure": "a calculated one from the Alexandria database"}, "ground_state": {"method": "r²SCAN+rVV10", "program": "dft", "energy_above_hull_meV_per_atom": 0, "magnetic_order": "none"}, "notes_on_the_results": {"notes": ["The conductivity isn't settled, since in displacements as large as thermal motion's at 600 K the cubic forces are 30.4% of the harmonic ones, and we trust force constants of the lattice at rest only up to 30%. Its phonons' widths are on average 4.0% of their frequencies. The fitted force constants give no imaginary phonon.", "The solution itself came to 0.90 W/(m K), as a mean over directions. That and the figures below may be far off, and count as no values. In our tests, crystals that were too anharmonic mostly came out at 0.4 to 0.9 times their measured conductivities, but CuI at 4 times. The force constants were fitted to the forces in 118 randomly displaced supercells, with Born charges found by perturbation theory with r²SCAN.", "By direction, the solution came to 1.00 W/(m K) along a, 0.88 along b and 0.82 along c.", "The heat capacity is 1.30 MJ/(m³ K). In displacements as large as classical thermal motion's, the cubic forces are 30% of the harmonic ones. The strongest bonds set that figure, which says little of a loosely held atom. Over all the modes, most of which carry little heat, the phonons' widths are on average 4.0% of their frequencies, and would be 2.5% without four-phonon scattering. Four-phonon collisions make 19% of the scattering of those that carry the heat.", "Half of the heat is carried by phonons below 33 cm⁻¹, and nine tenths below 118, in a spectrum that reaches 322 and whose widest gap runs from 144 to 162. Half is carried by free paths of over 13 nm, in modes that hold 1.0% of the heat capacity. Half is carried by phonons that are faster than 1.8 km/s, and half by those that live longer than 6.7 ps. These medians follow whichever modes still carry the heat, so more scattering can raise them.", "By frequency, in steps of 25 cm⁻¹ from zero, the shares of the heat are 33, 34, 12, 6, 7, 2, 0, 1, 1 and 2%, with 4% above 250. By branch, counted from the lowest at each wavevector, the first 6 carry 25, 20, 20, 2, 2 and 2%, and the other 30 together 28%.", "These are the 8 modes with the largest shares of the heat on this mesh of 810 wavevectors, each with its number of equivalent wavevectors, its frequency, speed and lifetime, and their joint share: branch 3 at q = (1/9, 0, 0), ×2, 19 cm⁻¹, 3.5 km/s, 40 ps, 3.3%; branch 3 at q = (0, 0, 1/9), ×2, 18 cm⁻¹, 3.9 km/s, 34 ps, 2.9%; branch 2 at q = (1/9, 0, −1/9), ×2, 12 cm⁻¹, 2.1 km/s, 83 ps, 2.3%; branch 3 at q = (0, 1/5, 0), ×2, 20 cm⁻¹, 3.7 km/s, 23 ps, 2.2%; branch 1 at q = (1/9, 0, −1/9), ×2, 11 cm⁻¹, 1.9 km/s, 78 ps, 1.7%; branch 1 at q = (0, 1/5, 1/9), ×4, 15 cm⁻¹, 2.4 km/s, 26 ps, 1.6%; branch 3 at q = (1/9, 1/5, −1/9), ×4, 28 cm⁻¹, 3.3 km/s, 13 ps, 1.6%; branch 2 at q = (0, 1/5, 1/9), ×4, 16 cm⁻¹, 2.4 km/s, 23 ps, 1.5%. The modes nearest Γ also stand for the longer waves that the mesh misses, so their shares, and those of the lowest frequencies, depend on the mesh. The four-phonon rates are sampled at random, so the lifetime and share of a mode that is scattered mostly that way can be far off.", "It would be 27% higher without four-phonon scattering, the same with one isotope of each element, and the same by relaxation times. Tunnelling between modes gives 15% of it, or 0.14 W/(m K), which is left out of the shares of the heat above. Our own correction for the longest sound waves, which phono3py's mesh samples poorly, gives 10% of the conductivity. In grains of 100 nm, whose walls scatter every phonon, it is 0.74 W/(m K), or 82% as much. That includes 0.14 W/(m K) of tunnelling, which was calculated again with the walls' scattering added to the modes' widths. Of the heat in those grains, tunnelling aside, half is carried below 39 cm⁻¹ and nine tenths below 133, and the lowest three branches carry 57%. With tunnelling, the conductivity within such a grain is 0.81 W/(m K) along a, 0.76 along b and 0.65 along c. Tunnelling isn't calculated again for the mean values without four-phonon scattering and with one isotope of each element, but is held at 0.14 W/(m K).", "By the fitted force constants, the lowest optical mode at Γ is 46 cm⁻¹, with 85% of its kinetic energy on Cs (80% on Cs1); and the lowest mode of the waves that double the cell, at the zone-boundary point q = (1, 0, 0) ≡ (0, 1, 0), is 34 cm⁻¹, with 77% of its kinetic energy on Cs (63% on Cs1 and 14% on Cs2) and 12% on Pa. Under 40 cm⁻¹ the fit can be off by tens of cm⁻¹, and can hide a weak instability. A mode can be low because its atoms are heavy, so these shares needn't show which atom is held most loosely.", "At 600 K its phonons are strongly damped. Heat then also shifts their frequencies, which is left out, and can change the value by a third or more.", "A separate calculation of its harmonic spectrum, by frozen waves, found no imaginary mode at its own wavevectors."]}, "run_times": {"this_property": ["Drawing of randomly displaced supercells: 1 s on 4 vCPUs (AMD EPYC).", "r²SCAN+rVV10 single point, 122 runs: from 6 s (36 atoms, 6 k-points) to 65 s (60 atoms, 12 k-points) on 16 vCPUs, summing to 42 min.", "r²SCAN DFPT permittivity and Born charges with their ground state (12 atoms, 45 k-points, 96-point k-mesh for the field's response in a reduced basis, 320-point k-mesh for the sum of the electric susceptibility): 2.4 min on 16 vCPUs (AMD EPYC).", "phono3py and FourPhonon, phonon Boltzmann transport with three-phonon scattering and randomly sampled four-phonon processes, after a fit of force constants to given forces (12 atoms, 810 three-phonon q-points): 8.2 min on 16 vCPUs (AMD EPYC).", "Together these used 14 vCPU-hours."]}}